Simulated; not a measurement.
{"series": "Ru(C6H6)* + O* → Ru* + cyclo[CH(O)CHCHCHCHCH]* (C6H6 is benzene, C6H6), on the clean faces of conductors", "what_changes": "the face", "about": "These values are gathered from the members' own records, and the series may have further members that aren't given here. A pair of members is compared in the methods that have both. The methods disagree on it if two put it in opposite orders, each by more than any stated margin, and it's otherwise too close to tell if one is within that margin. Signs are counted likewise. A percentage is null where the mean size is within the margin. Agreement between methods doesn't show that they're right.", "quantities": [{"quantity": "the reaction's energy, in eV", "methods_and_checks": ["Plane-wave PAW DFT. rev-vdW-DF2 made the structures and vibrations, from starts that learned potentials proposed, and r²SCAN+rVV10, optB88-vdW and RPBE are single points on those structures. optB88-vdW is close kin to rev-vdW-DF2, so their agreement shows little, and RPBE has no dispersion, so it binds large fragments too weakly. A star marks what is adsorbed. Each fragment is alone in its cell on a clean face, where a film that grows is crowded and rough. Energies are electronic, with no zero-point energy unless they say so. Against 9 binding energies of H, O and small molecules on Ru, Rh and Ir, derived from measurements, the mean absolute error was 0.33 eV (29% of the mean size) in rev-vdW-DF2, 0.49 (43%) in r²SCAN+rVV10, 0.33 (29%) in optB88-vdW and 0.29 (25%) in RPBE. In rev-vdW-DF2, all of them were too strong. RPBE's error is mostly that of NH₃ and two alkanes, which it binds too weakly or not at all. In rev-vdW-DF2, 7 differences between them of over 0.2 eV (0.61 on average) were 25% off, and 100% had the right sign. So rev-vdW-DF2 missed our pass mark (0.2 eV and 25%, with differences under 50% off and 85% right in sign). Trends between faces are barely tested. No measured case had a halogen, a precursor or a large ligand, or was on Mo or a compound. In all 26 whole reactions that were checked against tabulated enthalpies (of metal halides, carbonyls and RuO₄), all four methods put the way from the gaseous precursor to the film too far uphill, by a mean 1.6 to 1.9 eV a molecule (47% to 57% of the mean size). Their spread doesn't show this error, and how it's shared among the steps is unknown."], "members": [{"member": "Ru(0001)", "rev-vdW-DF2": 0.93, "r²SCAN+rVV10": 1.0, "optB88-vdW": 1.06, "RPBE": 1.57}, {"member": "Ru(10-11)", "note": "Ru(C6H6)* has a ring that lies on the slab, and holds its Ru by only one carbon, so it's well on the way to splitting.", "rev-vdW-DF2": 0.76, "r²SCAN+rVV10": 0.8, "optB88-vdW": 0.69, "RPBE": 0.72}, {"member": "Ru(10-15)", "rev-vdW-DF2": 1.55, "r²SCAN+rVV10": 1.65, "optB88-vdW": 1.6, "RPBE": 1.78}], "agreement": {"margin": 0.05, "all methods but RPBE": {"on_each_member's_sign": {"agree": 3, "disagree": 0}, "on_each_pair's_order": {"agree": 3, "disagree": 0}}, "all methods": {"on_each_member's_sign": {"agree": 3, "disagree": 0}, "on_each_pair's_order": {"agree": 3, "disagree": 0}}, "r²SCAN+rVV10 against rev-vdW-DF2": {"on_each_member's_sign": {"agree": 3, "disagree": 0}, "on_each_pair's_order": {"agree": 3, "disagree": 0}, "mean_difference": 0.07, "mean_absolute_difference_as_percent_of_the_mean_size": 6.5, "mean_absolute_difference_in_changes_between_members_as_percent_of_their_mean_size": 7.6}, "optB88-vdW against rev-vdW-DF2": {"on_each_member's_sign": {"agree": 3, "disagree": 0}, "on_each_pair's_order": {"agree": 3, "disagree": 0}, "mean_difference": 0.0367, "mean_absolute_difference_as_percent_of_the_mean_size": 7.7, "mean_absolute_difference_in_changes_between_members_as_percent_of_their_mean_size": 25.3}, "RPBE against rev-vdW-DF2": {"on_each_member's_sign": {"agree": 3, "disagree": 0}, "on_each_pair's_order": {"agree": 3, "disagree": 0}, "mean_difference": 0.277, "mean_absolute_difference_as_percent_of_the_mean_size": 28.1, "mean_absolute_difference_in_changes_between_members_as_percent_of_their_mean_size": 86.1}}}, {"quantity": "the barrier, as the rise from the reactants to the highest of them, the top and the products, in eV", "methods_and_checks": ["Plane-wave PAW DFT. rev-vdW-DF2 made the structures and vibrations, from starts that learned potentials proposed, and r²SCAN+rVV10, optB88-vdW and RPBE are single points on those structures. optB88-vdW is close kin to rev-vdW-DF2, so their agreement shows little, and RPBE has no dispersion, so it binds large fragments too weakly. A star marks what is adsorbed. Each fragment is alone in its cell on a clean face, where a film that grows is crowded and rough. Energies are electronic, with no zero-point energy unless they say so. Against 15 barriers of small molecules on Ru, Rh, Ir and NiAl, derived from measurements (three are those of functionals that match molecular beams, one of them RPBE), the mean absolute error was 0.41 eV (46% of the mean size) in rev-vdW-DF2, 0.50 (55%) in r²SCAN+rVV10, 0.35 (39%) in optB88-vdW and 0.16 (18%) in RPBE. On average rev-vdW-DF2 put the 7 from the gas 0.56 eV (77%) too low, the 5 splittings on the surface 0.29 eV (31%) too low and the 3 recombinations 0.28 eV (22%) too high. In rev-vdW-DF2, 29 differences between them of over 0.2 eV (0.87 on average) were 58% off, and 86% had the right sign. So rev-vdW-DF2 missed our pass mark (0.2 eV and 25%, with differences under 50% off and 85% right in sign). RPBE met it. Trends between faces are barely tested. No measured case had a halogen, a precursor or a large ligand, or was on Mo or a silicide. In all 26 whole reactions that were checked against tabulated enthalpies (of metal halides, carbonyls and RuO₄), all four methods put the way from the gaseous precursor to the film too far uphill, by a mean 1.6 to 1.9 eV a molecule (47% to 57% of the mean size). Their spread doesn't show this error, and how it's shared among the steps is unknown."], "members": [{"member": "Ru(0001)", "r²SCAN+rVV10": 2.43, "optB88-vdW": 2.44, "RPBE": 3.08}, {"member": "Ru(10-11)", "note": "Ru(C6H6)* has a ring that lies on the slab, and holds its Ru by only one carbon, so it's well on the way to splitting. ", "rev-vdW-DF2": 2.28, "r²SCAN+rVV10": 2.43, "optB88-vdW": 2.14, "RPBE": 2.07}, {"member": "Ru(10-15)", "rev-vdW-DF2": 2.28, "r²SCAN+rVV10": 2.41, "optB88-vdW": 2.32, "RPBE": 2.6}]}]}